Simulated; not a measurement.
{"formula": "Tm3Fe4Ge4", "space_group": "Immm", "property": "surface energy and work function", "of": {"face": "(1 0 1)", "terminations": ["Tm, with Tm at 0.50 Å and Ge at 0.88 Å beneath it as cut", "Tm, with Ge at 0.38 Å beneath it as cut"]}, "method": {"name": "r²SCAN on a slab", "program": "our DFT code", "known_error": "In our r²SCAN tests on four faces of Fe and Ni, work functions were 0.25 to 1.0 eV too low, and Fe's mean surface energy matched measurement; other magnets' are untested."}, "notes": ["The slab was started in the crystal's magnetic order, and no other was tried at the face.", "The surface stress is rough: in our test on one face of a metal, it went from 0.8 to 1.9 N/m with the mesh and the thickness.", "The moments are sizes, for each element's outermost atoms, however deep those lie. Each is within a sphere whose radius is about 0.4 of its atom's shortest bond, so a change in that bond at the face changes the value by that alone.", "The cut breaks 18.9 Tm–Ge (2.88 to 3.00 Å), 16.8 Tm–Fe (3.06 to 3.33 Å), 8.4 Fe–Ge (2.49 Å) and 2.1 Tm–Tm (3.42 Å) bonds per nm², for the two new faces together.", "The slab's two sides differ, so its energy and stress are their means, and any pair of numbers is in the order of the terminations.", "The slab is bare and stoichiometric. A learned potential (PET-OMat) chose its cut and starting positions, from which r²SCAN relaxed it, with its middle held. A reconstruction may have been missed, and no other thickness was tried.", "The remaining notes are on the crystal's structure and ground state.", "Tm is calculated as trivalent, with its 4f electrons held in the core, so their moment and levels are left out. Its PAW file is pslibrary's, regenerated with an added f projector that was set by agreement with VASP.", "r²SCAN puts the magnetic metals Cr, Fe and Co too low in energy beside many of their compounds, so one that has been made can seem unstable, most of all where that element is among its competing phases.", "r²SCAN can give a metal moments that are too large, or that the real one lacks, and can choose the wrong order."], "structure": {"cell": {"a": 4.139, "b": 6.775, "c": 13.409}, "sites": [["Tm", "2a", 0, 0, 0], ["Tm", "4j", 0.5, 0, 0.3725], ["Fe", "8l", 0, 0.3218, 0.3273], ["Ge", "4h", 0, 0.1952, 0.5], ["Ge", "4i", 0, 0, 0.2227]], "relaxed_in": "r²SCAN", "starting_structure": "a calculated one from the Materials Project", "slab": {"atoms": 66, "thickness_A": 11.9, "surface_cell": {"a": 7.79, "b": 12.35, "gamma": 98.9}}}, "values": {"mean_surface_energy_J_per_m2": 1.79, "work_function_eV": [2.9, 3.45], "mean_tensile_surface_stress_averaged_over_directions_N_per_m": 1.4, "outer_atoms_move_out_from_slab_middle_A": [{"Tm": -0.38}, {"Tm": -0.13}], "moment_within_spheres_of_topmost_atoms_μB": [{"Fe": 2.85}, {"Fe": 2.85}], "their_moment_within_spheres_in_the_crystal_μB": [{"Fe": 2.62}, {"Fe": 2.62}]}, "ground_state": {"method": "r²SCAN", "program": "our DFT code", "energy_above_hull_meV_per_atom": 26, "magnetic_order_without_4f_moments": "antiferromagnetic"}, "notes_on_the_results": {"notes": ["Another cut of this face gives 1.76 J/m²."]}, "run_times": {"this_property": ["The learned potential PET-OMat, first guess at the structure, which DFT may not use (22 atoms): 7 s on 4 vCPUs (Intel Xeon).", "The learned potential PET-OMat, screening and relaxations of candidate slabs, 3 runs (at most 96 atoms): from 88 s (1 face) to 5.4 min (10 faces) on 16 vCPUs, summing to 8.8 min.", "Our DFT code, r²SCAN relaxation in a fixed cell, 4 runs (spin-polarised, cell with vacuum): from 4.7 min (44 atoms, 25 k-points, 6 steps) to 23 min (66 atoms, 15 k-points, 17 steps) on 16 vCPUs, summing to 56 min.", "Our DFT code, r²SCAN single point, 7 runs (spin-polarised): from 3.0 min (22 atoms, 595 k-points) to 25 min (66 atoms, 35 k-points, cell with vacuum) on 16 vCPUs (Intel Xeon), summing to 78 min.", "Together these used 38 vCPU-hours.", "These runs were for 4 cuts of its faces together."]}}